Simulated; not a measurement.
{"formula": "Sr3Pd2P4", "space_group": "C2/m", "property": "phonon-limited electrical resistivity", "method": {"name": "Harmonic phonons and their coupling to the electrons by linear response in r²SCAN, without spin–orbit coupling, and then the Boltzmann equation, whose result our own script scales to the converged plasma energy", "program": "dft", "known_error": "In our tests it gave 0.35 to 1.6 times the measured resistivities of 37 compounds, and typically 0.85 times."}, "notes": ["The mesh of phonons stands for a supercell 12 Å wide. The electrons' smearing of 0.4 eV, with which the phonons were calculated, can hide a weak charge-density wave. For the sums over the Fermi surface, the phonons and their coupling were interpolated onto a much denser mesh.", "The resistivity that is given without an axis is the inverse of the conductivity's mean over directions, the mean free path is a mean too, and the plasma energy a root mean square.", "In our tests on 20 superconductors, λ in r²SCAN was typically 1.5 times the value inferred from experiment."], "caution": "Some of these results are doubtful; see the notes after them.", "structure": {"cell": {"a": 11.267, "b": 4.184, "c": 8.284, "beta": 96.72}, "sites": [["Sr", "2a", 0, 0, 0], ["Sr", "4i", 0.3349, 0, 0.3321], ["Pd", "4i", 0.388, 0, 0.7226], ["P", "4i", 0.0532, 0, 0.3922], ["P", "4i", 0.2777, 0, 0.9461]], "relaxed_in": "r²SCAN", "starting_structure": "a calculated one from the Alexandria database"}, "values": {"resistivity_300K_microohm_cm": 84, "principal_resistivity_300K_microohm_cm": [46, 92, 310], "directions_of_principal_resistivity": ["along b", "at 37° to a", "at 44° to c"], "resistivity_rise_300K_percent_per_K": 0.36, "resistivity_77K_microohm_cm": 14, "resistivity_of_8nm_wire_along_best_of_three_axes_300K_microohm_cm": 55, "current_weighted_mean_free_path_300K_nm": 3.6, "drude_lifetime_300K_fs": 5.5, "electronic_thermal_conductivity_by_wiedemann_franz_300K_W_per_m_K": 8.7, "plasma_energy_eV": 3.2, "principal_plasma_energy_eV": [1.5, 2.8, 4.6], "directions_of_principal_plasma_energy": ["at 44° to c", "at 37° to a", "along b"], "root_mean_square_fermi_speed_1e6_m_per_s": 0.49, "states_of_both_spins_at_fermi_level_per_eV_per_atom": 0.36, "electron_phonon_coupling_lambda": 0.68, "transport_electron_phonon_coupling": 0.89, "phonon_energy_below_which_half_of_the_transport_coupling_lies_meV": 15, "phonon_energy_below_which_half_of_the_resistivity_at_77K_lies_meV": 13}, "ground_state": {"method": "r²SCAN", "program": "dft", "energy_above_hull_meV_per_atom": 0, "magnetic_order": "none"}, "notes_on_the_results": {"notes": ["In μΩ cm, the resistivity is 1207 times the transport coupling, λ_tr, over the square of the plasma energy in eV, times 0.96 for how fully 300 K excites the phonons, and times 0.86 for the rest: the current favours the states that scatter least, and the bands change within kT of the Fermi level. The rise with temperature and the value at 77 K are by Ziman's formula, which at 77 K lay 10 to 80% above the full Boltzmann equation in our tests.", "The wire is a square one along b, the best of three directions at right angles, whose walls scatter every electron diffusely. Wires in other directions may differ: in our two tests on cubic metals, they gave up to 7% more in NiAl, and about twice as much in ReO₃.", "The mean free path isn't scaled to the converged plasma energy, and its convergence with the mesh for the Fermi surface wasn't checked. With an eighth of the points on the mesh for the Fermi surface, the resistivity comes out 2% lower, and changes by up to 4% along single directions, and the wire's differs by 3%. The full mesh's density of states is within 3% of the converged one. The phonons' own mesh wasn't refined. The phonons were calculated directly at none of the wavevectors that would double the primitive cell, so an instability there could be missed."]}, "run_times": {"this_property": ["r²SCAN single point (9 atoms, 48 k-points): 11 s on 4 vCPUs (Intel Xeon).", "r²SCAN single point (9 atoms, 480 k-points): 13 s on 16 vCPUs (Intel Xeon).", "r²SCAN relaxation, 2 runs (9 atoms): 17 s (200 k-points, 7 steps) and 27 s (480 k-points, 5 steps) on 16 vCPUs (Intel Xeon).", "r²SCAN DFPT electron–phonon coupling with its ground state, Boltzmann resistivity and Eliashberg equations (9 atoms, 243 k-points, 9-point q-mesh, 4,608-point fine k- and q-mesh): 83 min on 60 vCPUs (Intel Xeon).", "Together these used 83 vCPU-hours."]}}